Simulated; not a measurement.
{"formula": "LiTlAgCl5", "space_group": "C2/c", "property": "orbital make-up of the electronic states", "method": {"name": "r²SCAN+rVV10, with Löwdin's projections of the states", "program": "our DFT code", "known_error": "In our tests on 61 crystals, our DFT code and VASP agreed within 0.05 eV on a centre and 1 point on a share nine times in ten, but another choice of orbitals often changes a share by 10 to 60% of itself, and typically moves a centre by 0.1 eV, or by 0.3 for an early metal's d and 0.7 for a metal's p."}, "notes": ["Our DFT code projects the states on free atoms' orbitals, made orthogonal by Löwdin's method, and our own script averages over energy, so counts and shares are approximate.", "A shell's centre is the mean energy of the middle 80% of its filled states, over all its element's atoms, and its marks are the means around their 10% and 90% points. Its count includes its share of the bonds, so a formally empty shell has one too.", "Energies are from the valence-band top, and states are counted down to −12 eV, or −17 for Tl 6s, Tl 6p and Cl 3p. A shell may have gaps between its marks, so its centre is a mean and needn't be a level. Weight in a distant band can pull a mark far out, and the centre too.", "The shares of the highest filled and the lowest empty state are means over any states that are degenerate with them. Those within 0.3 eV can differ, since a flatter band nearby can outweigh that state.", "The rest of the states lies in shells that aren't named, such as most elements' outer s, or in no orbital, as between the atoms. Most metals' empty p shells aren't projected on, so their neighbours' counts and shares take in part of that weight.", "These states are calculated without spin–orbit coupling, which would split Tl 6p.", "The remaining notes are on the crystal's structure and ground state.", "r²SCAN+rVV10 puts Cu's and Ag's filled d levels too high, so such a compound's gap is typically 1 to 2 eV too narrow, and can close."], "structure": {"cell": {"a": 7.392, "b": 11.94, "c": 9.327, "beta": 109.28}, "sites": [["Li", "4e", 0, 0.2888, 0.25], ["Tl", "4a", 0, 0, 0], ["Ag", "4e", 0, 0.5727, 0.25], ["Cl", "4e", 0, 0.8986, 0.25], ["Cl", "8f", 0.1631, 0.4094, 0.4567], ["Cl", "8f", 0.1789, 0.1733, 0.1411]], "relaxed_in": "r²SCAN+rVV10", "starting_structure": "a calculated one from the Alexandria database"}, "values": {"filled_shells": {"Tl 6s": {"electrons_per_atom": 1.0, "centre_eV": -6.63, "lower_mark_eV": -13.1, "upper_mark_eV": -5.1}, "Tl 6p": {"electrons_per_atom": 1.3, "centre_eV": null, "lower_mark_eV": null, "upper_mark_eV": -2.6}, "Ag 4d": {"electrons_per_atom": 9.9, "centre_eV": -1.58, "lower_mark_eV": -3.2, "upper_mark_eV": -0.4}, "Cl 3p": {"electrons_per_atom": 5.5, "centre_eV": -2.4, "lower_mark_eV": -4.1, "upper_mark_eV": -1.0}}, "shares_within_0.3_eV_of_the_valence_band_top_percent": {"Ag 4d": 50, "Cl 3p": 48, "the rest": 2}, "shares_within_0.3_eV_of_the_conduction_band_bottom_percent": {"Cl 3p": 46, "Tl 6s": 41, "Ag 4d": 2, "the rest": 10}, "shares_of_the_highest_filled_state_percent": {"Cl 3p": 53, "Ag 4d": 45, "Tl 6s": 1, "the rest": 1}, "shares_of_the_lowest_empty_state_percent": {"Cl 3p": 41, "Tl 6s": 39, "Ag 4d": 3, "the rest": 17}}, "ground_state": {"method": "r²SCAN+rVV10", "program": "our DFT code", "energy_above_hull_meV_per_atom": 36, "magnetic_order": "none"}, "notes_on_the_results": {"notes": ["Part of Tl 6p lies far down, among the s bands, which pull its lower mark down to −14.9 eV, and can pull its centre too, which comes out at −7.65 eV, so neither is given as a value."]}, "run_times": {"this_property": ["Our DFT code, r²SCAN+rVV10 single point with density of states (16 atoms, 48 k-points, 567-point k-mesh for the density of states): 55 s on 16 vCPUs (Intel Xeon)."]}}